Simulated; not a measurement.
{"formula": "Y2ZnO4", "space_group": "C2/m", "property": "point defect", "of": {"defect": "Y vacancy", "site": ["Y", "4i", 0.1132, 0, 0.4517]}, "method": {"name": "HSE06 supercell at one k-point, with the atoms held where r²SCAN left them after a search in PBEsol, and corrected for its size", "program": "VASP 6.6.1, with our DFT code for the band gap and the permittivities, and pydefect 0.10.1 for the correction", "known_error": "This sort of defect wasn't checked systematically, but donors' levels deeper than 0.1 eV were 0.3 eV from measured ones on average, and anion vacancies' 0.5 eV; it binds localised holes less deeply than our study in r²SCAN, by up to 2 eV in the widest gaps."}, "notes": ["At a charge of −1 or above, the vacancy's holes can bond the anions around it in many ways. So further starting structures brought those anions together, or moved one towards the empty site. The most promising new structures, if any, were also relaxed in r²SCAN, and count where it finds them clearly lower. A still lower one isn't ruled out.", "Only the nearest neighbours are listed, so longer bonds may be left out.", "The remaining notes are on the crystal's structure and ground state.", "The gap in r²SCAN is typically 20 to 30% too narrow, by our tests."], "caution": "Some of these results are doubtful; see the notes after them.", "values": {"host_band_gap_eV": 4.63, "stable_charges": null, "transition_levels": [{"charges": "+3/+1", "above_valence_band_eV": null, "below_conduction_band_eV": null}, {"charges": "+1/0", "above_valence_band_eV": null, "below_conduction_band_eV": null}, {"charges": "0/-1", "above_valence_band_eV": 1.21, "below_conduction_band_eV": 3.42}, {"charges": "-1/-3", "above_valence_band_eV": 1.83, "below_conduction_band_eV": 2.8}]}, "structure": {"cell": {"a": 13.357, "b": 3.541, "c": 9.724, "beta": 121.08}, "sites": [["Y", "4i", 0.1132, 0, 0.4517], ["Y", "4i", 0.3433, 0, 0.1874], ["Zn", "4i", 0.349, 0, 0.7898], ["O", "4i", 0.0809, 0, 0.6544], ["O", "4i", 0.2548, 0, 0.3677], ["O", "4i", 0.298, 0, 0.9326], ["O", "4i", 0.4546, 0, 0.7211]], "relaxed_in": "r²SCAN", "starting_structure": "a guess, made by putting other elements into another crystal's structure, and relaxing or resizing it with learned potentials"}, "ground_state": {"method": "r²SCAN", "program": "our DFT code", "energy_above_hull_meV_per_atom": 63, "magnetic_order": "none"}, "notes_on_the_results": {"notes": ["Charges from +3 to −3 were calculated, in a supercell of 70 atoms whose images lie 9.7 Å apart. There, at one mean-value k-point, away from Γ, VASP relaxed 60 defect structures with PBEsol, and then, with r²SCAN, the best at each charge that the defect held. A relaxation stops, often at its first step in the second functional, once it is predicted to gain under 4 meV more in the first or 8 meV in the second, and that gain is counted. One that runs out of steps may have up to 50 meV left. The size correction (after Kumagai and Oba) uses a static permittivity of 11 to 25 by axis. Of two sites it is on the one that is lowest at a charge of −3, by 0.86 eV in PBEsol. Its other charges were started only there, and on another site its levels may differ.", "VASP then ran HSE06 on six of the defect's structures and on the perfect cell, with the atoms held. Those are the states that were stable in r²SCAN or might become so. The valence-band top is the perfect cell's highest level, moved by r²SCAN's step from its k-point to the true top, and the gap of 4.6 eV is HSE06's by our DFT code.", "A hybrid can put a charge's structures and spins in another order than r²SCAN does, and tends to favour bonds between anions. So any other one that r²SCAN had relaxed was to be repeated too, if by r²SCAN's differences of energy it would come within 0.2 eV of being stable in HSE06, within 0.5 eV at a charge that HSE06 hadn't yet run, or within 0.8 eV where it has more such bonds than r²SCAN's choice. That added four runs, at a charge of +2 and +1. By those, the charge of +1 comes out stable too. One further state at a charge of +2 was left out, since r²SCAN holds its carriers only loosely. It may be stable all the same.", "The level (+3/+1) isn't settled: at a charge of +2, its electron might trap itself in so polar a crystal, and no distortion that would trap it was calculated. The charge of +1 may not be stable at all, since the state at a charge of +2 may lie lower. (0/−1) lies 1.21 eV above the valence-band top and 3.42 eV below the conduction-band bottom. (−1/−3) lies 1.83 eV above the valence-band top and 2.80 eV below the conduction-band bottom. It takes more than one electron at once (negative U), and there the charge −2 lies 0.16 eV higher.", "At a charge of −3, its 7 nearest O (at first 2.23 to 2.48 Å away) move by 0.1 to 0.4 Å outwards. At a charge of −1, its 7 nearest O (at first 2.23 to 2.48 Å away) move by up to 0.4 Å outwards and 0.5 Å inwards, and two O have formed a bond of 1.52 Å. At a charge of 0, with one unpaired electron and 88% of the atoms' spin on two O, its 7 nearest O (at first 2.23 to 2.48 Å away) move by up to 0.3 Å outwards and 0.7 Å inwards, and two O have formed a bond of 1.37 Å. At a charge of +1, one O atom nearby moves 1.6 Å, and then has 1 O at 1.44 Å, while one other O atom moves 1.3 Å towards the site, and 3 atoms have between them formed 2 O–O bonds of 1.44 to 1.55 Å. At a charge of +3, one O atom nearby moves 1.7 Å, and then has 2 O at 1.45 to 1.50 Å, while one other O atom moves 1.7 Å towards the site, and 4 atoms have between them formed 3 O–O bonds of 1.43 to 1.50 Å.", "At a charge of 0, HSE06 leaves a force of 2.0 eV/Å, net of any in the perfect cell, on an atom, so that state might gain up to some tenths of an eV by relaxing. With self-interaction taken out, the study in r²SCAN traps a hole 1.96 eV from the valence-band top, at a charge of −2. Methods can differ by half an eV or more on such a carrier, even on one structure.", "The study in r²SCAN has these doubts, which the hybrid hasn't tested. With the Fermi level at the valence-band top, Zn on Y's site and a distant vacancy of Zn together cost 2.1 eV less, so there this vacancy may turn into such a pair.", "HSE06 often makes so wide a gap too narrow, by a few tenths of an eV or, in the widest, by over 2 eV, so levels may lie further from one edge or both than is given, and one just inside the true gap may be missed.", "Separate calculations, on this crystal or similar ones, suggest that, at a charge of +3, +1 or −3, the vacancy may have a lower structure than this search found, in which an atom of another element has left its own site for the empty one. So the values that this is estimated to change most aren't given, and others may be off by some tenths of an eV. The other values and notes are for the structures that were found, which may persist behind a barrier that wasn't calculated."]}, "run_times": {"this_property": ["Our DFT code, r²SCAN single point (14 atoms, 54 k-points): 9 s on 4 vCPUs (Intel Xeon).", "Our DFT code, HSE06 single point with band energies (14 atoms, 36 k-points, bands at 2 k-points): 43 s on 16 vCPUs (Intel Xeon).", "Our DFT code, r²SCAN single point with band energies (14 atoms, 108 k-points, bands at 4 k-points): 16 s on 4 vCPUs (Intel Xeon).", "Our DFT code, r²SCAN DFPT Γ-point phonons, permittivity and Born charges with their ground state (14 atoms, 54 k-points, further k-points of its own for the field's response): 34 s on 16 vCPUs (AMD EPYC).", "pydefect, finite-size charge corrections, 83 runs: 2 to 7 s each on 4 vCPUs, summing to 3.5 min.", "Its runs, timed or not, include those on the perfect crystal, and the semilocal search for the defect's structures."]}}